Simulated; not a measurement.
{"fragment": "Al(C2H5)3", "formula": "AlC6H15", "covered_by": "CH3CH(CH3)O*, 4 in the cell, or 2.9 a nm²", "face": "Al₃Ti(110)", "about": "Part of a network of reactions for the thermal atomic layer deposition of Al3Ti on itself. The slab was cut from the crystal at rev-vdW-DF2's lattice (a = 3.833, c = 8.610 Å), and is 8.1 Å thick, with its lowest 57% of atoms held and Al outermost. In rev-vdW-DF2 it had the lowest surface energy of 23 endings of 9 low-index faces that aren't polar, each in its smallest cell, at chemical potentials midway between those of the film's equilibria with its two neighbouring solids. In rev-vdW-DF2's tests of this slab with Cl, CO and an adatom, a finer k-mesh than the energies' moved an energy of adsorption by up to 0.03 eV (1.9%), a wider cell (where the site was the same) by 0.007 eV (0.5%), and more held layers by 0.07 eV (4.5%), where the percentages are of those energies' mean size.", "method": "Plane-wave PAW DFT in our DFT code. rev-vdW-DF2 made the structures and vibrations, from starts that learned potentials proposed, and r²SCAN+rVV10, optB88-vdW and RPBE are single points on those structures. optB88-vdW is close kin to rev-vdW-DF2, so their agreement shows little. RPBE has no dispersion, so it binds large fragments too weakly, to the slab and to each other. A star marks what is adsorbed. Energies are electronic, with no zero-point energy unless they say so. PET-MAD ran with D3 dispersion. The slab is Al66Ti18, with its lowest 48 atoms held, in a cell of 1.40 nm² by 30 Å, with a dipole correction. Its k-mesh is 2×2 shifted for structures and 3×3 shifted for energies, which are extrapolated from a Gaussian smearing of 0.2 eV. Each energy had a search for lower electronic states. rev-vdW-DF2's also tested for a magnet, and the other methods have spin only where it found one. In a bond or a structure the slab's atoms are marked (s) and the layer's (l), and z is from the slab's highest atom under the layer alone. Atoms count as bonded within 1.22 times the sum of their covalent radii plus 0.1 Å, and hollows of different stacking aren't told apart. Wavenumbers are with the slab held still, so by the reduced mass the stretch of a bond to one of its atoms is too low, by up to about half where that atom is much the lighter. The layer is held still too, so the stretch of a heavy atom's bond to one of its light atoms can be several times too low. The layer's copies are spectators, and whatever the equation names is added to them. Every structure has that same count, which stay whole on the slab but are arranged anew, and its energy is taken against the layer alone, as its own search arranged it, which needn't be the lowest way. What is added can squeeze the spectators into the rest of a small cell, which can cost more than on a wide face at this coverage. Only a metal atom that is added, bare or in a complex, may bond to spectators, and not if one of its ligands is their like. Any other bond to one counts as another species, and so as another step. Whether such a layer would form, or last at a process's temperature, isn't tested here.", "the_layer_alone_in_rev-vdW-DF2": {"copies_by_their_bonds": {"O to 2 Al": 4}}, "known_errors": ["Against 9 binding energies of H, O and small molecules on Ru, Rh and Ir, derived from measurements, the mean absolute error was 0.33 eV (29% of the mean size) in rev-vdW-DF2, 0.49 (43%) in r²SCAN+rVV10, 0.33 (29%) in optB88-vdW and 0.29 (25%) in RPBE. In rev-vdW-DF2, all of them were too strong. RPBE's error is mostly that of NH₃ and two alkanes, which it binds too weakly or not at all. In rev-vdW-DF2, 7 differences between them of over 0.2 eV (0.61 on average) were 25% off, and 100% had the right sign. So rev-vdW-DF2 missed our pass mark (0.2 eV and 25%, with differences under 50% off and 85% right in sign). Trends between faces are barely tested. No measured case had a halogen, a precursor or a large ligand, or was on Mo or a compound.", "In all 26 whole reactions that were checked against tabulated enthalpies (of metal halides, carbonyls and RuO₄), all four methods put the way from the gaseous precursor to the film too far uphill, by a mean 1.6 to 1.9 eV a molecule (47% to 57% of the mean size). Their spread doesn't show this error, and how it's shared among the steps is unknown.", "That check is of clean faces. Among spectators only two values were checked, water's binding among O on Ru and CO's barrier to burning among O on Rh (with 0.44 of a layer, against the measured 0.5), and the mean absolute error was 0.18 eV (20% of the mean size) in rev-vdW-DF2, 0.33 (37%) in r²SCAN+rVV10, 0.18 (21%) in optB88-vdW and 0.27 (30%) in RPBE. These are too few for a pass.", "A lower arrangement may exist. A fragment that is no step's reactant has seldom had such a start.", "Of 161 random states and tops on covered faces, a search twice as long from another seed found one lower by over 0.1 eV for 29 (18%), by 1.12 eV at most, and only a higher one for 25. It found one for 1 of the 2 that had none.", "In 14 random cases with no spin in the narrower cells, VASP's r²SCAN+rVV10 gave the saddles' heights over their two ends within 0.008 eV of this program's on average (1.0% of their mean size), and 0.04 eV at worst."], "search": "The learned potential PET-MAD relaxed 56 starts, and then 56 changes to the lowest. The starts brought the free molecule down onto the layer or into a hole in it, or took its poses from the clean face, so a lower form may lie behind a barrier. Some were set aside, as it broke up (3 starts). Another learned potential relaxed the lowest again. DFT relaxed 6 of the proposed structures.", "reaction": "Al(C2H5)3(g) → Al(C2H5)3*", "its_energy_eV": {"covered": {"rev-vdW-DF2": -1.01, "r²SCAN+rVV10": -1.03, "optB88-vdW": -1.26, "RPBE": 0.92, "range": "2.18 eV, 207% of their mean size (0.25 eV without RPBE)", "signs": "differ, but only by RPBE's"}}, "entrance": "PET-MAD pressed the molecule through the layer onto the slab and lifted it off in several ways, and DFT relaxed only the highest point of the lowest one or two, with the height of its centre held and springs that keep its bonds from stretching far, which can raise it. A point whose layer then moved by over 0.8 Å is passed over, so the easiest way in may be lower. It lay 5.9 Å from the slab, and at -0.04 eV against the free molecule in rev-vdW-DF2. So no clear barrier over the gas was seen, but the potential may hide one further in. The layer moved by up to 0.5 Å in that relaxation, so a point further in may lie higher.", "in_rev-vdW-DF2": {"bonded": "Al to 2 Al", "bonds_to_the_slab_Å": {"Al1–Al(s)": [3.0, 3.0]}, "own_bonds_Å": {"Al1–C2": 2.02, "C2–C5": 1.54, "Al1–C9": 2.02, "C9–C12": 1.54, "Al1–C16": 2.0, "C16–C19": 1.53}, "bader_charge_e": -0.27, "bader_charges_e": {"Al1": 2.04, "C2": -0.63, "C5": 0.02, "C9": -0.63, "C12": 0.03, "C16": -0.63, "C19": 0.03}, "work_function_eV": {"the_layer_alone": 2.92, "with_it": 3.4}, "wavenumbers_cm-1": "41 50 70 72 80 85 103 106 125 129 135 165 174 192 201 250 289 305 474 551 565 586 594 643 889 889 912 920 928 932 957 961 993 1147 1157 1161 1206 1206 1212 1342 1346 1353 1383 1388 1392 1429 1433 1441 1445 1447 1454 2874 2880 2887 2896 2906 2917 2918 2924 2944 2951 2952 2958 2968 2984 2991", "to_the_nearest_spectators_Å": ["H3–H(l) 1.96", "H3–H(l) 2.09", "H17–H(l) 2.11"], "structure_Å": "Al1 0.00 0.00 2.54; C2 -1.95 -0.07 3.06; H3 -2.46 -0.93 2.60; H4 -2.45 0.82 2.64; C5 -2.12 -0.11 4.59; H6 -1.58 0.70 5.09; H7 -1.74 -1.06 5.01; H8 -3.18 -0.03 4.89; C9 1.12 -1.62 2.98; H10 0.80 -2.53 2.44; H11 2.14 -1.42 2.61; C12 1.20 -1.91 4.49; H13 0.23 -2.23 4.90; H14 1.93 -2.70 4.73; H15 1.50 -1.01 5.06; C16 0.91 1.69 3.11; H17 1.59 1.99 2.29; H18 1.58 1.40 3.95; C19 0.04 2.87 3.53; H20 0.63 3.75 3.84; H21 -0.61 3.21 2.70; H22 -0.63 2.62 4.37; Al(s) -1.36 -0.65 -0.06; Al(s) 1.36 -0.66 -0.06; H(l) -4.32 -1.46 2.93; H(l) -1.69 -2.87 2.71; H(l) 3.34 3.09 2.76"}, "notes": ["On the clean face it relaxed to Al(C2H5)* + 2 C2H5*."], "doubts": ["Some of these results are doubtful; see the notes after them."], "notes_on_the_results": {"doubts": ["In rev-vdW-DF2 1 of 6 starts of Al(C2H5)3* didn't stay as they were. The lowest of those became Al(C2H5)* + 2 C2H5*, 0.18 eV above the given state, which may be short-lived."]}, "run_times": ["a search for a fragment's layers with the learned potential PET-MAD (216 atoms): 9,091 s on 16 vCPUs (AMD EPYC).", "anneals by molecular dynamics, and relaxations with a learned potential, and not DFT (128 atoms): 140 s on one shared H100.", "relaxations with a learned potential, and not DFT, 2 runs (128 to 150 atoms): 2 s each on one shared H100.", "rev-vdW-DF2 relaxation of a slab in our DFT code, 10 runs (128 to 150 atoms): 132 to 439 s each on 16 vCPUs (AMD EPYC, Intel Xeon).", "rev-vdW-DF2 single point on a slab in our DFT code, with a search for lower electronic states, 5 runs (128 to 150 atoms): 25 to 573 s each on 16 vCPUs (AMD EPYC, Intel Xeon).", "a search for a fragment's poses with the learned potential PET-MAD (106 atoms): 2,169 s on 16 vCPUs (AMD EPYC).", "a search for a fragment's poses among spectators with the learned potential PET-MAD (150 atoms): 1,801 s on 16 vCPUs (AMD EPYC).", "r²SCAN+rVV10 single point on a slab in our DFT code, with a search for lower electronic states, 3 runs (128 to 150 atoms): 176 to 589 s each on 16 vCPUs (AMD EPYC, Intel Xeon).", "optB88-vdW single point on a slab in our DFT code, with a search for lower electronic states, 3 runs (128 to 150 atoms): 68 to 250 s each on 16 vCPUs (AMD EPYC, Intel Xeon).", "RPBE single point on a slab in our DFT code, with a search for lower electronic states, 3 runs (128 to 150 atoms): 40 to 106 s each on 16 vCPUs (AMD EPYC, Intel Xeon).", "rev-vdW-DF2 force constants of an adsorbate by finite differences in our DFT code, 4 runs (150 atoms): 476 to 986 s each on 16 vCPUs (AMD EPYC).", "rev-vdW-DF2 relaxation with a molecule's height held in our DFT code, with the learned potential PET-MAD choosing the steps, 2 runs (150 atoms): 137 to 254 s each on 16 vCPUs (AMD EPYC)."]}